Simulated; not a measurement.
{"formula": "PtZnIn", "space_group": "P-62m", "property": "orbital make-up of the electronic states", "method": {"name": "r²SCAN, with Löwdin's projections of the states", "program": "our DFT code", "known_error": "In our tests on 61 crystals, our DFT code and VASP agreed within 0.05 eV on a centre and 1 point on a share nine times in ten, but another choice of orbitals often changes a share by 10 to 60% of itself, and typically moves a centre by 0.1 eV, or by 0.3 for an early metal's d and 0.7 for a metal's p."}, "notes": ["Our DFT code projects the states on free atoms' orbitals, made orthogonal by Löwdin's method, and our own script averages over energy, so counts and shares are approximate.", "A shell's centre is the mean energy of the middle 80% of its filled states, over all its element's atoms, and its marks are the means around their 10% and 90% points. Its count includes its share of the bonds, so a formally empty shell has one too.", "In our tests against measurement (in arXiv:1505.05245 and arXiv:2007.11150), r²SCAN put the d states of Zn and Cd 1.6 to 3.2 eV too high.", "Energies are from the Fermi level, and states are counted down to −12 eV, or −17 for Zn 3d, In 5s and In 5p. A shell may have gaps between its marks, so its centre is a mean and needn't be a level. Weight in a distant band can pull a mark far out, and the centre too.", "Densities of states are of both spins, and are converged to about 5%, except beside narrow peaks and in dips. Those at the Fermi level are averaged over about 0.1 eV, so beside a steep edge they take in its tail.", "The rest of the states lies in shells that aren't named, such as most elements' outer s, or in no orbital, as between the atoms. Most metals' empty p shells aren't projected on, so their neighbours' counts and shares take in part of that weight.", "These states are calculated without spin–orbit coupling, which would split In 5p and Pt 5d."], "structure": {"cell": {"a": 6.932, "c": 3.796}, "sites": [["Pt", "1a", 0, 0, 0], ["Pt", "2d", "1/3", "2/3", 0.5], ["Zn", "3g", 0.255, 0, 0.5], ["In", "3f", 0.5999, 0, 0]], "relaxed_in": "r²SCAN", "starting_structure": "a calculated one from the Alexandria database"}, "values": {"filled_shells": {"Pt 5d": {"electrons_per_atom": 9.2, "centre_eV": -3.65, "lower_mark_eV": -5.6, "upper_mark_eV": -2.3}, "Zn 3d": {"electrons_per_atom": 10.0, "centre_eV": -7.56, "lower_mark_eV": -7.9, "upper_mark_eV": -6.9}, "In 5s": {"electrons_per_atom": 1.3, "centre_eV": -6.01, "lower_mark_eV": -9.1, "upper_mark_eV": -1.2}, "In 5p": {"electrons_per_atom": 2.3, "centre_eV": -4.11, "lower_mark_eV": -8.1, "upper_mark_eV": -0.7}}, "states_at_the_fermi_level_per_eV_per_atom": 0.27, "mean_states_per_eV_per_atom_in_ranges_from_the_fermi_level": {"−1.5 to 0 eV": 0.32, "−0.3 to 0 eV": 0.25, "0 to 0.3 eV": 0.32, "0 to 1.5 eV": 0.34}, "shares_at_the_fermi_level_percent": {"In 5p": 38, "Pt 5d": 18, "In 5s": 12, "Zn 3d": 1, "the rest": 31}, "states_at_the_fermi_level_per_eV_per_atom_of_its_element": {"Pt 5d": 0.15, "Zn 3d": 0.008, "In 5s": 0.094, "In 5p": 0.31}}, "ground_state": {"method": "r²SCAN", "program": "our DFT code", "energy_above_hull_meV_per_atom": 80, "magnetic_order": "none"}, "notes_on_the_results": {"notes": ["Within 1.5 eV of the Fermi level the density of states, per eV and atom and averaged over about 0.1 eV, is highest (0.50) at the upper end of that range. Within 1.5 eV of the Fermi level it is lowest (0.25) at −0.10 eV."]}, "run_times": {"this_property": ["Our DFT code, r²SCAN single point with density of states (9 atoms, 324 k-points, 2,057-point k-mesh for the density of states): 76 s on 4 vCPUs (Intel Xeon)."]}}